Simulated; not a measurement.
{"formula": "AlPaGeO6", "space_group": "P-31c", "property": "orbital make-up of the electronic states", "method": {"name": "r²SCAN, with Löwdin's projections of the states", "program": "our DFT code", "known_error": "In our tests on 61 crystals, our DFT code and VASP agreed within 0.05 eV on a centre and 1 point on a share nine times in ten, but another choice of orbitals often changes a share by 10 to 60% of itself, and typically moves a centre by 0.1 eV, or by 0.3 for an early metal's d and 0.7 for a metal's p."}, "notes": ["Our DFT code projects the states on free atoms' orbitals, made orthogonal by Löwdin's method, and our own script averages over energy, so counts and shares are approximate.", "A shell's centre is the mean energy of the middle 80% of its filled states, over all its element's atoms, and its marks are the means around their 10% and 90% points. Its count includes its share of the bonds, so a formally empty shell has one too.", "What a shell has below the lowest energy that is counted, as in the 2s bands of N, O and F, is left out, so its count can be short.", "Energies are from the valence-band top, and states are counted down to −12 eV, or −17 for Ge 4s. A shell may have gaps between its marks, so its centre is a mean and needn't be a level. Weight in a distant band can pull a mark far out, and the centre too.", "In reality the 5f states of Pa are much changed by spin–orbit coupling and by correlation, which are left out, so their figures are only a rough guide.", "The shares of the highest filled and the lowest empty state are means over any states that are degenerate with them. Those within 0.3 eV can differ, since a flatter band nearby can outweigh that state.", "The rest of the states lies in shells that aren't named, such as most elements' outer s, or in no orbital, as between the atoms. Most metals' empty p shells aren't projected on, so their neighbours' counts and shares take in part of that weight.", "The d shell of Pa is wide enough to take in part of the neighbours' states, so its weight in the filled states can be too high.", "The remaining notes are on the crystal's structure and ground state.", "Few compounds of Pa have been made, so a missing competing phase is likelier than usual.", "Where empty 5f levels set the gap, that in r²SCAN can be far narrower than a hybrid functional's, and we haven't tested it against measurement.", "With spin–orbit coupling a gap in r²SCAN is usually too narrow, so it needn't be nearer the real one than the gap without."], "structure": {"cell": {"a": 4.904, "c": 9.528}, "sites": [["Al", "2c", "1/3", "2/3", 0.25], ["Pa", "2b", 0, 0, 0], ["Ge", "2d", "2/3", "1/3", 0.25], ["O", "12i", 0.0016, 0.3588, 0.6401]], "relaxed_in": "r²SCAN", "starting_structure": "a calculated one from the Alexandria database"}, "values": {"filled_shells": {"Al 3p": {"electrons_per_atom": 0.6, "centre_eV": -3.67, "lower_mark_eV": -5.2, "upper_mark_eV": -1.8}, "Pa 6d": {"electrons_per_atom": 1.5, "centre_eV": -3.46, "lower_mark_eV": -5.6, "upper_mark_eV": -1.3}, "Pa 5f": {"electrons_per_atom": 1.4, "centre_eV": -1.92, "lower_mark_eV": -4.5, "upper_mark_eV": -0.8}, "Ge 4s": {"electrons_per_atom": 0.6, "centre_eV": -7.25, "lower_mark_eV": -10.9, "upper_mark_eV": -6.0}, "Ge 4p": {"electrons_per_atom": 0.9, "centre_eV": -4.44, "lower_mark_eV": -5.4, "upper_mark_eV": -2.4}, "O 2p": {"electrons_per_atom": 4.9, "centre_eV": -2.41, "lower_mark_eV": -5.2, "upper_mark_eV": -0.6}}, "shares_within_0.3_eV_of_the_valence_band_top_percent": {"O 2p": 94, "Pa 6d": 1, "Pa 5f": 1, "the rest": 4}, "shares_within_0.3_eV_of_the_conduction_band_bottom_percent": {"Pa 5f": 97, "O 2p": 1, "Ge 4s": 1, "the rest": 1}, "shares_of_the_highest_filled_state_percent": {"O 2p": 95, "the rest": 4}, "shares_of_the_lowest_empty_state_percent": {"Pa 5f": 99, "the rest": 1}}, "ground_state": {"method": "r²SCAN", "program": "our DFT code", "energy_above_hull_meV_per_atom": 6, "magnetic_order": "none"}, "run_times": {"this_property": ["Our DFT code, r²SCAN single point with density of states (18 atoms, 108 k-points, 1,014-point k-mesh for the density of states): 11 s on 16 vCPUs (AMD EPYC)."]}}